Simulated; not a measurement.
{"formula": "Ta2VSi6", "space_group": "C222", "property": "orbital make-up of the electronic states", "method": {"name": "r²SCAN, with Löwdin's projections of the states", "program": "our DFT code", "known_error": "In our tests on 61 crystals, our DFT code and VASP agreed within 0.05 eV on a centre and 1 point on a share nine times in ten, but another choice of orbitals often changes a share by 10 to 60% of itself, and typically moves a centre by 0.1 eV, or by 0.3 for an early metal's d and 0.7 for a metal's p."}, "notes": ["Our DFT code projects the states on free atoms' orbitals, made orthogonal by Löwdin's method, and our own script averages over energy, so counts and shares are approximate.", "A shell's centre is the mean energy of the middle 80% of its filled states, over all its element's atoms, and its marks are the means around their 10% and 90% points. Its count includes its share of the bonds, so a formally empty shell has one too.", "Energies are from the Fermi level, and states are counted down to −17 eV. A shell may have gaps between its marks, so its centre is a mean and needn't be a level. Weight in a distant band can pull a mark far out, and the centre too.", "Densities of states are of both spins, and are converged to about 5%, except beside narrow peaks and in dips. Those at the Fermi level are averaged over about 0.1 eV, so beside a steep edge they take in its tail.", "The rest of the states lies in shells that aren't named, such as most elements' outer s, or in no orbital, as between the atoms. Most metals' empty p shells aren't projected on, so their neighbours' counts and shares take in part of that weight.", "These states are calculated without spin–orbit coupling, which would split Ta 5d."], "values": {"filled_shells": {"Ta 5d": {"electrons_per_atom": 4.5, "centre_eV": -3.19, "lower_mark_eV": -7.9, "upper_mark_eV": -0.9}, "V 3d": {"electrons_per_atom": 4.2, "centre_eV": -2.07, "lower_mark_eV": -5.5, "upper_mark_eV": -0.4}, "Si 3p": {"electrons_per_atom": 2.7, "centre_eV": -4.66, "lower_mark_eV": -10.0, "upper_mark_eV": -1.8}}, "states_at_the_fermi_level_per_eV_per_atom": 0.39, "mean_states_per_eV_per_atom_in_ranges_from_the_fermi_level": {"−1.5 to 0 eV": 0.32, "−0.3 to 0 eV": 0.34, "0 to 0.3 eV": 0.37, "0 to 1.5 eV": 0.28}, "shares_at_the_fermi_level_percent": {"Ta 5d": 39, "V 3d": 35, "Si 3p": 19, "the rest": 7}, "states_at_the_fermi_level_per_eV_per_atom_of_its_element": {"Ta 5d": 0.68, "V 3d": 1.21, "Si 3p": 0.11}}, "structure": {"cell": {"a": 4.679, "b": 8.21, "c": 6.485}, "sites": [["Ta", "4k", 0.25, 0.25, 0.664], ["V", "2a", 0, 0, 0], ["Si", "4g", 0, 0.3419, 0], ["Si", "8l", 0.2434, 0.423, 0.3265]], "relaxed_in": "r²SCAN", "starting_structure": "a calculated one from the Alexandria database"}, "ground_state": {"method": "r²SCAN", "program": "our DFT code", "energy_above_hull_meV_per_atom": 20, "magnetic_order": "none"}, "notes_on_the_results": {"notes": ["Within 1.5 eV of the Fermi level the density of states, per eV and atom and averaged over about 0.1 eV, is highest (0.49) at the lower end of that range. Within 1.5 eV of the Fermi level it is lowest (0.14) at +1.10 eV."]}, "run_times": {"this_property": ["Our DFT code, r²SCAN single point with density of states (9 atoms, 486 k-points, 2,560-point k-mesh for the density of states): 26 s on 16 vCPUs (AMD EPYC)."]}}